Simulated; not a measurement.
{"material": "amorphous Ni₅₀W₅₀", "family": "amorphous metals", "design": {"base": "Ni", "second": "W", "second_percent": 50, "third": null, "third_percent": 0, "fourth": null, "fourth_percent": 0}, "nominal_atomic_percent": {"Ni": 50.0, "W": 50.0}, "method": "One cell of this glass, which learned potentials quenched from the melt and DFT then relaxed. One cell's values scatter about the glass's. So fast a quench leaves more disorder than a real glass has, and the composition may really crystallise or unmix. VASP then calculated the cells in r²SCAN at one k-point, without spin. A cell counts as relaxed if no force is over 0.15 eV/Å. For the moduli, our DFT code relaxed the atoms of this cell further, to a tolerance of 0.01 eV/Å, in r²SCAN at one k-point, at VASP's volume and with spin treated as in VASP. No atom moved by more than 0.04 Å. Our DFT code then relaxed the atoms again under each of six strains, at ±1%. A cell gives no moduli if an atom then moves by over 0.15 Å. One k-point is coarse for a metal, so a finer mesh could move the moduli either way. The moduli are Voigt's averages, an upper bound. Neighbours are counted within the mean of their solid-angle shells, and their means are over the atoms. The mean bond length averages each kind of bond's median. The formation energy is from the elements' crystals and molecules, whose runs had their own cutoff and k-meshes, with no correction.", "check_against_measurements": {"summary": "Against measurements on amorphous metals, this method's mean error, and its root-mean-square error in a change, were: density 3% high and 9% (31 cases); Young's modulus 9% low and 17% (58 cases, and 2 with no value). Over amorphous materials of all sorts, they were 1% high and 2% for 50 bond lengths, and 1% high and 13% for 53 coordination numbers. No formation energy or thermal conductivity was compared. Magnetisations were compared almost only for alloys rich in Fe, Co and Ni. The spins start parallel, so a dilute alloy can keep a moment here and really be no ferromagnet, as Co₄₅Y₅₅ did, with 0.12 T. Moduli for which DFT relaxed the atoms under strain, as here, weren't compared with measurements. In those that were, a learned potential proposed how the atoms shift, which relaxes them less fully, and so gives stiffer values. So this record's method is probably further below measured moduli, on average, than that comparison shows.", "properties": {"density": {"bar": "missed, with an error in a change of 9%, against a bar of 5.5% and 80% for predicting no change", "least_change_taken_as_resolved": "10%"}, "Young's modulus": {"bar": "unchecked", "least_change_taken_as_resolved": "22%"}}}, "atoms_in_the_cell": {"Ni": 50, "W": 50}, "density_g_per_cm3": 15.144, "youngs_modulus_gpa": 173.398, "mean_coordination": 12.4, "mean_bond_length_angstrom": 2.657, "formation_energy_ev_per_atom": 0.2, "bulk_modulus_gpa": 267.902, "shear_modulus_gpa": 62.278, "failures": [], "structure_from_the_learned_potential": {"cubic_cell_side_angstrom": 11.001, "positions_angstrom": {"Ni": [[8.376, 7.001, 8.209], [7.055, 2.717, 7.834], [3.179, 1.375, 0.292], [7.601, 0.274, 1.565], [8.826, 6.76, 5.726], [4.682, 6.543, 4.401], [3.12, 7.873, 1.735], [3.225, 2.361, 6.401], [3.067, 0.826, 2.809], [3.235, 6.284, 10.902], [9.722, 6.635, 0.992], [7.871, 8.884, 6.53], [3.613, 6.688, 6.599], [1.833, 2.121, 4.504], [9.412, 3.625, 3.394], [5.026, 8.663, 6.105], [2.229, 9.543, 3.369], [5.397, 5.124, 0.364], [2.086, 10.85, 9.932], [9.111, 0.426, 10.725], [3.227, 10.844, 7.515], [10.94, 10.049, 10.629], [6.807, 2.99, 0.299], [3.782, 8.662, 8.264], [0.065, 2.0, 2.795], [0.96, 3.511, 6.564], [6.963, 2.847, 3.006], [8.05, 3.084, 5.373], [0.947, 5.683, 10.009], [5.975, 4.489, 5.104], [7.863, 4.876, 6.937], [1.578, 10.656, 1.326], [10.598, 5.56, 7.801], [10.158, 10.387, 6.093], [5.914, 5.053, 2.796], [10.091, 10.947, 1.92], [1.272, 0.678, 6.414], [7.919, 7.18, 2.329], [6.726, 10.213, 4.869], [6.524, 9.668, 0.006], [6.758, 9.331, 2.527], [9.496, 3.184, 7.422], [2.106, 2.889, 2.026], [5.607, 0.944, 0.458], [4.936, 1.503, 7.792], [7.939, 5.291, 4.029], [0.277, 8.528, 4.665], [5.96, 10.529, 7.202], [4.637, 8.217, 10.594], [9.973, 4.657, 5.513]], "W": [[2.196, 7.071, 3.866], [5.0, 4.039, 7.232], [10.21, 6.389, 3.512], [3.785, 0.169, 5.192], [10.707, 4.092, 1.056], [10.432, 7.739, 9.839], [8.573, 0.871, 3.962], [9.4, 5.295, 9.887], [4.53, 10.731, 9.604], [7.024, 0.776, 9.392], [8.969, 2.197, 1.452], [2.995, 4.647, 5.269], [8.849, 2.789, 9.855], [4.134, 10.099, 1.282], [5.478, 7.285, 1.746], [4.669, 2.961, 1.5], [8.819, 9.087, 0.849], [0.258, 8.603, 1.984], [1.178, 6.206, 1.422], [4.713, 6.251, 8.945], [2.371, 8.913, 6.02], [0.886, 4.336, 3.663], [0.496, 10.977, 4.024], [4.531, 9.041, 3.73], [2.619, 4.621, 8.176], [7.954, 4.862, 1.307], [8.162, 0.71, 6.763], [5.627, 0.575, 3.062], [10.354, 8.088, 7.013], [6.317, 8.6, 8.686], [2.454, 1.953, 8.732], [4.275, 2.856, 3.975], [4.782, 2.974, 9.746], [6.897, 7.61, 4.432], [6.036, 1.758, 5.509], [7.348, 7.083, 10.679], [6.884, 4.791, 9.326], [6.215, 6.617, 6.821], [0.947, 6.2, 5.899], [1.989, 8.487, 10.609], [3.455, 5.198, 2.444], [1.769, 7.198, 8.282], [10.385, 2.08, 5.387], [0.534, 1.604, 0.083], [0.323, 3.437, 9.143], [2.557, 3.907, 10.881], [0.937, 9.764, 8.162], [9.054, 9.193, 3.837], [10.392, 0.891, 8.529], [8.851, 9.678, 8.829]]}}, "structure_relaxed_by_dft": {"cubic_cell_side_angstrom": 10.996, "positions_angstrom": {"Ni": [[8.32, 7.04, 8.238], [7.108, 2.638, 7.839], [3.173, 1.386, 0.276], [7.564, 0.314, 1.494], [8.787, 6.744, 5.741], [4.624, 6.512, 4.37], [3.102, 7.871, 1.73], [3.269, 2.363, 6.378], [3.042, 0.849, 2.801], [3.283, 6.27, 10.934], [9.728, 6.637, 1.02], [7.855, 8.891, 6.517], [3.649, 6.675, 6.63], [1.835, 2.12, 4.51], [9.425, 3.614, 3.394], [4.993, 8.656, 6.14], [2.241, 9.551, 3.372], [5.418, 5.113, 0.368], [1.998, 10.91, 9.903], [9.095, 0.409, 10.661], [3.255, 10.833, 7.506], [10.931, 10.037, 10.647], [6.835, 2.966, 0.306], [3.766, 8.654, 8.276], [0.083, 1.988, 2.793], [0.979, 3.426, 6.607], [6.957, 2.872, 3.0], [8.026, 3.081, 5.359], [0.959, 5.725, 10.038], [5.944, 4.538, 5.105], [7.842, 4.852, 6.952], [1.603, 10.636, 1.309], [10.377, 5.536, 7.673], [10.218, 10.366, 6.118], [5.918, 5.081, 2.781], [10.077, 10.942, 1.943], [1.307, 0.696, 6.401], [7.891, 7.159, 2.33], [6.706, 10.192, 4.86], [6.488, 9.642, 0.097], [6.795, 9.381, 2.549], [9.49, 3.146, 7.46], [2.09, 2.878, 2.014], [5.589, 0.96, 0.464], [4.949, 1.494, 7.793], [7.926, 5.268, 4.014], [0.291, 8.514, 4.704], [5.901, 10.533, 7.122], [4.621, 8.251, 10.546], [9.975, 4.635, 5.486]], "W": [[2.132, 7.078, 3.829], [5.051, 3.998, 7.237], [10.171, 6.388, 3.557], [3.729, 0.132, 5.132], [10.686, 4.108, 1.088], [10.432, 7.767, 9.854], [8.538, 0.847, 3.93], [9.424, 5.352, 9.868], [4.502, 10.708, 9.651], [6.958, 0.719, 9.367], [8.981, 2.19, 1.48], [2.97, 4.671, 5.288], [8.922, 2.81, 9.936], [4.149, 10.081, 1.313], [5.483, 7.333, 1.717], [4.665, 2.988, 1.481], [8.813, 9.056, 0.906], [0.239, 8.624, 1.981], [1.17, 6.217, 1.423], [4.795, 6.277, 8.983], [2.376, 8.871, 6.051], [0.909, 4.311, 3.66], [0.488, 10.963, 4.038], [4.539, 8.992, 3.73], [2.671, 4.613, 8.192], [7.963, 4.855, 1.312], [8.157, 0.626, 6.674], [5.616, 0.608, 3.086], [10.337, 8.042, 7.007], [6.35, 8.715, 8.703], [2.432, 1.946, 8.681], [4.231, 2.883, 3.963], [4.794, 2.978, 9.752], [6.859, 7.607, 4.43], [6.002, 1.77, 5.474], [7.344, 7.082, 10.681], [6.915, 4.736, 9.345], [6.209, 6.641, 6.857], [0.96, 6.173, 5.926], [2.004, 8.512, 10.577], [3.469, 5.212, 2.422], [1.736, 7.162, 8.292], [10.332, 2.06, 5.387], [0.523, 1.609, 0.109], [0.355, 3.568, 9.12], [2.545, 3.898, 10.884], [0.932, 9.764, 8.131], [9.046, 9.116, 3.87], [10.493, 0.966, 8.513], [8.948, 9.737, 8.711]]}}, "run_times": ["tight r²SCAN relaxation in our DFT code, 6 runs (100 atoms): 51 to 85 s each on 16 vCPUs (AMD EPYC, Intel Xeon).", "r²SCAN relaxations in our DFT code at a strain of each sign, 23 runs (100 atoms): 59 to 227 s each on 16 vCPUs (AMD EPYC, Intel Xeon)."]}